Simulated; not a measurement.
{"formula": "Ba2PtAg3Sn4", "space_group": "P-4m2", "property": "Bader charges", "method": {"name": "r²SCAN, with Bader's analysis of the density", "program": "our DFT code", "known_error": "In our tests on over 100 crystals, our DFT code's and VASP's mean charges of an element differed by 0.01 e in the median, and by about 0.3 e at most, in perchlorates, where our DFT code's match a calculation with all the electrons."}, "notes": ["Sites are numbered by element in the order of the structure's list, and are given only where an element's atoms differ by 0.05 e or more.", "A Bader charge is not an oxidation state: in a salt it's usually smaller, and in an alloy it also counts how the atoms share the space.", "Our own script averages the atoms' charges, and gives any maximum of the density on a bond between two like atoms of a non-metal or metalloid to those atoms.", "Electrons between the atoms, as in an electride, count as an atom's unless the density has a maximum there.", "The values leave out spin–orbit coupling."], "values": {"mean_charges_e": {"Ba": 1.3, "Pt": -1.12, "Ag": -0.5, "Sn": 0.0}, "charges_of_unlike_sites_e": {"Ag1": -0.39, "Ag2": -0.55, "Sn1": -0.12, "Sn2": -0.13, "Sn3": 0.13}, "mean_basin_volumes_Å3": {"Ba": 27.5, "Pt": 27.7, "Ag": 24.1, "Sn": 26.9}}, "structure": {"cell": {"a": 4.817, "c": 11.312}, "sites": [["Ba", "2g", 0, 0.5, 0.242], ["Pt", "1a", 0, 0, 0], ["Ag", "1b", 0.5, 0.5, 0], ["Ag", "2g", 0, 0.5, 0.6376], ["Sn", "1c", 0.5, 0.5, 0.5], ["Sn", "1d", 0, 0, 0.5], ["Sn", "2g", 0, 0.5, 0.8851]], "relaxed_in": "r²SCAN", "starting_structure": "a calculated one from the Alexandria database"}, "ground_state": {"method": "r²SCAN", "program": "our DFT code", "energy_above_hull_meV_per_atom": 55, "magnetic_order": "none"}, "run_times": {"this_property": ["Our DFT code, r²SCAN single point with Bader charges (10 atoms, 300 k-points): 41 s on 4 vCPUs (AMD EPYC)."]}}